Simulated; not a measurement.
{"formula": "Sr3SbN", "space_group": "P6_3/mmc", "property": "Seebeck coefficient against doping and temperature", "of": {"carriers": "holes"}, "method": {"name": "Boltzmann equation at a constant relaxation time, on HSE06's bands with spin–orbit coupling", "program": "The DFT code and BoltzTraP2 26.3.1", "known_error": "In our only tests with gaps over 1 eV in r²SCAN, on three oxides and TiCoSb, whose gaps reach 2.2 eV, it fell short of all 14 measured coefficients, typically by a third. Our tests had bands that were fitted to HSE06's levels at fewer k-points."}, "notes": ["Each mass is that of one parabolic band with as many holes and the same conductivity or Seebeck coefficient.", "The values without an axis are for grains of all orientations side by side.", "While one sign of carrier conducts, the coefficient depends on how the relaxation time changes with energy, and not on its length. The second set of values has scattering in proportion to the density of states, which in doped crystals missed measurements by more, nearly always falling short, and sometimes had the wrong sign.", "Doping only moves the Fermi level in the static crystal's bands, which is crude at 10²¹ per cm³. Phonon drag and polarons are left out, and whether the crystal can be so doped or so heated isn't calculated.", "The remaining notes are on the crystal's structure and ground state.", "Without spin–orbit coupling, a narrow gap in r²SCAN+rVV10 of a compound of Sb, Te, Hg or Tl can be too wide as well as too narrow."], "caution": "Some of these results are doubtful; see the notes after them.", "structure": {"cell": {"a": 7.191, "c": 6.295}, "sites": [["Sr", "6h", 0.8439, 0.6878, 0.25], ["Sb", "2c", "1/3", "2/3", 0.25], ["N", "2a", 0, 0, 0]], "relaxed_in": "r²SCAN+rVV10", "starting_structure": "a calculated one from the Alexandria database"}, "values": {"net_doping_per_cm3": [1e+18, 1e+19, 1e+20, 1e+21], "seebeck_coefficient_microvolt_per_K": {"300 K": [323, 147, 51, null], "600 K": [429, 241, 105, null], "900 K": [505, 312, 154, 67]}, "seebeck_coefficient_with_scattering_by_density_of_states_microvolt_per_K": {"300 K": [263, 91, 6, null], "600 K": [354, 165, 27, null], "900 K": [415, 222, 59, -25]}, "seebeck_coefficient_by_axis_microvolt_per_K": {"a": {"300 K": [326, 152, 58, null], "600 K": [439, 251, 116, null], "900 K": [517, 324, 163, 52]}, "c": {"300 K": [321, 145, 45, null], "600 K": [423, 234, 96, null], "900 K": [496, 304, 147, 80]}}, "conductivity_over_relaxation_time_1e18_per_ohm_m_s": {"300 K": [0.11, 1.0, 6.5, null], "600 K": [0.087, 0.83, 6.1, null], "900 K": [0.07, 0.67, 5.4, 28]}, "conductivity_over_relaxation_time_by_axis_1e18_per_ohm_m_s": {"a": {"300 K": [0.062, 0.57, 4.2, null], "600 K": [0.052, 0.5, 4.0, null], "900 K": [0.044, 0.43, 3.7, 19]}, "c": {"300 K": [0.2, 1.8, 11, null], "600 K": [0.16, 1.5, 10, null], "900 K": [0.12, 1.2, 9.0, 46]}}, "undoped_seebeck_coefficient_microvolt_per_K": {"900 K": 62}, "undoped_seebeck_coefficient_with_scattering_by_density_of_states_microvolt_per_K": {"900 K": 624}, "undoped_seebeck_coefficient_by_axis_microvolt_per_K": {"a": {"900 K": 36}, "c": {"900 K": 83}}, "undoped_conductivity_over_relaxation_time_1e18_per_ohm_m_s": {"900 K": 0.00064}, "undoped_conductivity_over_relaxation_time_by_axis_1e18_per_ohm_m_s": {"a": {"900 K": 0.00041}, "c": {"900 K": 0.0011}}, "undoped_carriers_of_each_sign_per_cm3": {"900 K": 5100000000000000.0}, "fermi_level_below_the_valence_band_top_eV": {"300 K": [-0.03, 0.05, 0.21, null], "600 K": [-0.13, 0.0, 0.19, null], "900 K": [-0.26, -0.07, 0.15, 0.5]}, "conductivity_mass_in_electron_masses": {"300 K": [0.26, 0.28, 0.43, null], "600 K": [0.32, 0.34, 0.46, null], "900 K": [0.4, 0.42, 0.52, 1.0]}, "seebeck_mass_in_electron_masses": {"300 K": [0.26, 0.28, 0.37, null], "600 K": [0.3, 0.31, 0.41, null], "900 K": [0.36, 0.37, 0.46, 0.77]}, "highest_power_factor_over_relaxation_time_1e10_W_per_m_K2_s": {"300 K": 2.2, "600 K": 7.2, "900 K": 14}, "doping_at_that_power_factor_per_cm3": {"300 K": 1e+19, "600 K": 3e+20, "900 K": 3e+20}, "seebeck_coefficient_at_that_power_factor_microvolt_per_K": {"300 K": 138, "600 K": 76, "900 K": 104}, "with_a_coefficient_of_at_least_100_microvolt_per_K": {"highest_power_factor_over_relaxation_time_1e10_W_per_m_K2_s": {"600 K": 6.7}, "doping_at_that_power_factor_per_cm3": {"600 K": 1e+20}, "seebeck_coefficient_at_that_power_factor_microvolt_per_K": {"600 K": 101}}, "gap_of_these_bands_eV": 1.45}, "ground_state": {"method": "r²SCAN+rVV10", "program": "dft", "energy_above_hull_meV_per_atom": 28, "magnetic_order": "none"}, "notes_on_the_results": {"notes": ["HSE06's levels were calculated at every k-point. A rough fit to them, from r²SCAN's bands, served only to choose the first of those k-points.", "The bands have a gap of 1.45 eV, against a gap of 1.19 eV in r²SCAN with spin–orbit coupling.", "Within 0.3 eV of their top, the valence bands have maxima at Γ (one valley) and at Γ (one valley, 0.25 eV lower).", "The sums count the calculated bands' states within 1.2 eV of the band edges, with BoltzTraP2's limit on the Fermi function's argument (fd._FD_XMAX) set to 60. For the second set, our script finds the mean squared velocity at each energy in bins of 0.005 meV, on up to eight randomly shifted k-meshes.", "BoltzTraP2 interpolated the bands from 91 k-points that symmetry leaves distinct, and misses further points near the edges by about 3 meV. As a check, the sums were repeated with those further points in the interpolation, with other random shifts. That changes the given tables of Seebeck coefficients and conductivities by 5% or less, with a coefficient's size taken as at least 86 μV/K and at most 500.", "The undoped values hang on the gap, and the coefficient above all on the assumption that electrons and holes have the same relaxation time. At 900 K they hold only for a perfect crystal, since a real one's defects can outnumber so few carriers. At 300 and 600 K so few carriers cross the gap that they aren't given.", "A null Seebeck coefficient at one doping is where the Fermi level would lie over 0.5 eV beyond the gap, which wasn't calculated.", "The highest power factor is sought among the dopings of 10¹⁷ to 10²¹ per cm³ that give the coefficient the carriers' own sign, and leave the Fermi level within 0.5 eV of the gap. At 600 K its coefficient is under 100 μV/K in size, so the carriers' own conduction of heat would leave a poor thermoelectric.", "The remaining notes are on the crystal's structure and ground state.", "The crystal lies 28 meV per atom above another structure of this formula, one from the Materials Project in space group Pm-3m."]}, "run_times": {"this_property": ["r²SCAN single point, 2 runs (10 atoms): 8 s (4×4×4 k-mesh) and 13 s (162 k-points) on 4 vCPUs (AMD EPYC).", "r²SCAN single point with band energies, 2 runs (10 atoms, 4×4×4 k-mesh): 9 s (bands at 8 k-points) and 15 s (bands at 40 k-points) on 4 vCPUs (AMD EPYC).", "r²SCAN+SOC single point with band energies, 5 runs (10 atoms, 4×4×4 k-mesh): from 15 s (bands at 31 k-points) to 20 s (bands at 50 k-points) on 16 vCPUs (Intel Xeon), summing to 85 s.", "r²SCAN+SOC single point with band energies, 2 runs (10 atoms, 4×4×4 k-mesh): 25 s (bands at 4 k-points) and 28 s (bands at 3 k-points) on 4 vCPUs (Intel Xeon).", "Gaussian-process model of a hybrid's correction to the bands, 4 runs: 1 to 2 s each on 4 vCPUs (Intel Xeon), summing to 7 s.", "HSE06+SOC single point with band energies, 3 runs (10 atoms, 3×3×3 k-mesh, light settings): from 3.5 min to 4.9 min (both of those: bands at 12 k-points) on 16 vCPUs (Intel Xeon), summing to 13 min.", "HSE06+SOC single point with band energies, 2 runs (10 atoms, 3×3×3 k-mesh, bands at 61 k-points, light settings): 10 to 15 min each on 16 vCPUs (Intel Xeon).", "BoltzTraP2, band interpolation and Boltzmann transport, 2 runs (10 atoms, 10 bands): 20 s (119 irreducible k-points) and 26 s (91 irreducible k-points) on 4 vCPUs (AMD EPYC).", "BoltzTraP2, band interpolation and search for valleys (10 atoms, 10 bands, 91 irreducible k-points): 5 s on 4 vCPUs (AMD EPYC).", "Together these used 11 vCPU-hours."]}}